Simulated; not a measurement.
{"material": "amorphous Nb₀.₈Sn₀.₂O₁.₇₅N₀.₄₄ on 4H-SiC", "family": "amorphous insulators on GaN and silicon carbide", "design": {"channel": "4H-SiC", "host": "Nb", "guest": "Sn", "share": 0.2, "nitrogen": 0.2}, "what": "one cell of amorphous Nb₀.₈Sn₀.₂O₁.₇₅N₀.₄₄", "formula": "Nb26Sn6N14O56", "method": "Quenched from the melt with the learned potential PET-MAD, which also gave the vibrations, and relaxed with its cell in r²SCAN (our DFT code). The gap with vibrations is from one snapshot, so its difference from the gap at rest is noisy. A gap is at Γ. It passes over one filled level for every 20 anions, and up to as many empty ones that are spread over fewer than ten atoms. The optical permittivity is from r²SCAN in VASP.", "check_against_measurements": {"summary": "Barriers for holes were compared with 18 photoemission values from three groups, mostly of simple oxides on GaN. A change of insulator within one group's values was 0.63 eV off, against 1.03 eV for predicting no change, but among the metal oxides alone it was hardly better than predicting no change. Barriers for electrons failed the same check (1.6 eV off, no better than no change), and oxynitrides, the interface's own dipole and the other properties are unchecked.", "properties": {"barrier for holes": {"bar": "missed, with an error in a change of 0.63 eV, where 0.5 was allowed and predicting no change gives 1.03", "least_change_taken_as_resolved": "0.65 eV"}}, "failed": {"barrier for electrons": "an error in a change of 1.63 eV, against a bar of 0.50 and 1.60 for predicting no change"}}, "known_limit": "Against 12 measured cases on GaN and SiC, ten of this method's conduction edges were within about 0.8 eV, as often high as low. MgO's was about 3 eV too low, and that of an oxide of Al and Ti 1.5 eV too high. So a change in the barrier for electrons between insulators was no better than predicting none.", "caveats": ["By our own rule, a cell is partly crystallised if its cations' strongest Bragg peak is over half a perfect crystal's. Glassy ones have 0.15 to 0.4 of it, and some lie between.", "The hybrid's gaps of these glasses can miss those of real films by about 2 eV either way. Silica's is 9.9 eV against a measured 8.9 (Afanas'ev and Stesmans, 2000), and MgO's barriers on GaN are 2.3 eV for holes and 0.1 for electrons, against a measured 1.2 and 2.8 (Supardan and colleagues, 2019)."], "quench_ps": 14.4, "partly_crystallised": false, "gap_ev": {"r2scan": 2.681, "hse06": 3.519, "dielectric_dependent_pbe0": 4.067, "dielectric_dependent_pbe0_with_vibrations": 3.81}, "cations": {"Nb": {"anions_around": 5.577, "median_bond_angstrom": 2.0}, "Sn": {"anions_around": 4.167, "median_bond_angstrom": 2.067}}, "largest_force_left_ev_angstrom": 0.044, "structure_from_learned_potential": {"lattice_angstrom": [[12.064, 0.0, 0.0], [0.0, 12.064, 0.0], [0.0, 0.0, 12.064]], "sites_fractional": [["O", 0.7875, 0.2291, 0.4536], ["Nb", 0.1158, 0.273, 0.1038], ["Nb", 0.316, 0.4809, 0.985], ["O", 0.6323, 0.6198, 0.9554], ["Nb", 0.637, 0.4691, 0.017], ["O", 0.9523, 0.9313, 0.6907], ["O", 0.1387, 0.2036, 0.4528], ["Nb", 0.492, 0.3496, 0.5573], ["O", 0.9517, 0.1755, 0.3193], ["O", 0.6057, 0.3572, 0.1296], ["Nb", 0.9914, 0.9913, 0.1464], ["O", 0.875, 0.0074, 0.4497], ["O", 0.5559, 0.3821, 0.6943], ["O", 0.0381, 0.1325, 0.0914], ["O", 0.0665, 0.4529, 0.8058], ["Nb", 0.6991, 0.7582, 0.943], ["O", 0.8393, 0.7947, 0.8672], ["N", 0.7401, 0.814, 0.6056], ["Nb", 0.6354, 0.9101, 0.6956], ["N", 0.2619, 0.4911, 0.5916], ["O", 0.4423, 0.7479, 0.2307], ["Nb", 0.2789, 0.7547, 0.1535], ["O", 0.9475, 0.5854, 0.2444], ["O", 0.0221, 0.3411, 0.9955], ["N", 0.3828, 0.234, 0.492], ["O", 0.6982, 0.5734, 0.6923], ["O", 0.0418, 0.3537, 0.2162], ["O", 0.5383, 0.5764, 0.379], ["O", 0.8703, 0.0406, 0.8729], ["O", 0.9908, 0.9156, 0.0074], ["Nb", 0.5833, 0.6723, 0.2745], ["Sn", 0.0106, 0.7143, 0.3368], ["Sn", 0.5162, 0.1413, 0.4139], ["N", 0.5059, 0.2379, 0.2724], ["O", 0.4485, 0.2091, 0.0668], ["O", 0.6296, 0.0227, 0.8226], ["O", 0.4418, 0.9965, 0.3618], ["Sn", 0.1307, 0.6914, 0.9277], ["O", 0.7987, 0.549, 0.4876], ["Nb", 0.5592, 0.4206, 0.2832], ["O", 0.2421, 0.5844, 0.8707], ["O", 0.9206, 0.6536, 0.6842], ["N", 0.0056, 0.598, 0.9761], ["O", 0.5152, 0.9223, 0.6221], ["O", 0.9172, 0.7772, 0.4783], ["Sn", 0.7772, 0.8364, 0.1965], ["Nb", 0.7295, 0.1834, 0.5948], ["O", 0.0877, 0.629, 0.4473], ["O", 0.7477, 0.6896, 0.2926], ["Nb", 0.737, 0.1171, 0.8693], ["Nb", 0.5863, 0.1844, 0.1331], ["O", 0.9448, 0.8225, 0.2339], ["Nb", 0.9462, 0.4669, 0.9356], ["Sn", 0.2416, 0.5726, 0.4167], ["N", 0.3623, 0.4411, 0.5731], ["Nb", 0.8113, 0.5674, 0.1804], ["O", 0.1986, 0.8004, 0.0301], ["O", 0.4089, 0.4274, 0.264], ["Nb", 0.4805, 0.9211, 0.2354], ["O", 0.6933, 0.1711, 0.0047], ["N", 0.6026, 0.3825, 0.438], ["N", 0.8033, 0.4782, 0.0456], ["N", 0.6155, 0.5572, 0.1755], ["N", 0.2454, 0.4081, 0.1183], ["Nb", 0.2467, 0.3162, 0.5216], ["Nb", 0.7758, 0.4029, 0.4401], ["O", 0.7441, 0.2281, 0.7593], ["O", 0.9398, 0.3789, 0.4388], ["Nb", 0.8033, 0.6596, 0.6045], ["O", 0.6467, 0.3888, 0.8878], ["Nb", 0.2036, 0.436, 0.7452], ["Nb", 0.8693, 0.9037, 0.5586], ["O", 0.1043, 0.9788, 0.2448], ["Nb", 0.707, 0.4252, 0.7415], ["Nb", 0.9523, 0.8945, 0.8501], ["Nb", 0.7985, 0.1053, 0.321], ["O", 0.6637, 0.0596, 0.3876], ["O", 0.1891, 0.2975, 0.6688], ["N", 0.8364, 0.9996, 0.2006], ["O", 0.7257, 0.2014, 0.2267], ["Nb", 0.3543, 0.2872, 0.178], ["O", 0.3419, 0.9108, 0.1648], ["N", 0.2313, 0.2044, 0.2238], ["Sn", 0.2187, 0.0644, 0.3465], ["N", 0.2597, 0.3199, 0.0309], ["N", 0.5827, 0.1909, 0.5687], ["O", 0.7499, 0.0288, 0.6362], ["O", 0.7629, 0.358, 0.6075], ["Nb", 0.0408, 0.2968, 0.3616], ["O", 0.7589, 0.4428, 0.2901], ["O", 0.1798, 0.4004, 0.4011], ["O", 0.6205, 0.844, 0.2719], ["O", 0.8437, 0.4512, 0.8133], ["O", 0.6178, 0.8034, 0.8168], ["O", 0.0799, 0.8114, 0.8274], ["O", 0.3068, 0.6196, 0.0846], ["O", 0.5576, 0.029, 0.1556], ["O", 0.4629, 0.4724, 0.0019], ["O", 0.3171, 0.3995, 0.8368], ["O", 0.7987, 0.7039, 0.0869], ["O", 0.6663, 0.8595, 0.0485], ["O", 0.1711, 0.733, 0.2577]]}, "structure_after_r2scan": {"lattice_angstrom": [[11.731, -0.135, 0.361], [-0.135, 12.179, -0.275], [0.361, -0.275, 12.149]], "sites_fractional": [["O", 0.7961, 0.2222, 0.4454], ["Nb", 0.1095, 0.3014, 0.0792], ["Nb", 0.3181, 0.4813, 0.9854], ["O", 0.6483, 0.6115, 0.9505], ["Nb", 0.6425, 0.4654, 0.0188], ["O", 0.9482, 0.9272, 0.6876], ["O", 0.1323, 0.2003, 0.4614], ["Nb", 0.489, 0.342, 0.5586], ["O", 0.9769, 0.152, 0.2946], ["O", 0.6101, 0.3575, 0.1299], ["Nb", 0.0012, 0.0224, 0.1341], ["O", 0.8636, 0.0029, 0.4534], ["O", 0.547, 0.3676, 0.7001], ["O", 0.0403, 0.1599, 0.0699], ["O", 0.0605, 0.4717, 0.7853], ["Nb", 0.6807, 0.7587, 0.9639], ["O", 0.8256, 0.8286, 0.8933], ["N", 0.7253, 0.8101, 0.6151], ["Nb", 0.6229, 0.9031, 0.7208], ["N", 0.2648, 0.4876, 0.5889], ["O", 0.4372, 0.7462, 0.2409], ["Nb", 0.2768, 0.7524, 0.1581], ["O", 0.9515, 0.5925, 0.2363], ["O", 0.0435, 0.3831, 0.9794], ["N", 0.3793, 0.2252, 0.4956], ["O", 0.6853, 0.5621, 0.6846], ["O", 0.0421, 0.3553, 0.2143], ["O", 0.5326, 0.5719, 0.3826], ["O", 0.8846, 0.0588, 0.8599], ["O", 0.9991, 0.9445, 0.9987], ["Nb", 0.5756, 0.6712, 0.2809], ["Sn", 0.0125, 0.702, 0.3548], ["Sn", 0.5095, 0.1361, 0.4046], ["N", 0.5114, 0.2384, 0.2715], ["O", 0.4575, 0.1959, 0.0698], ["O", 0.6321, 0.0201, 0.8459], ["O", 0.4384, 1.0, 0.3297], ["Sn", 0.128, 0.704, 0.9207], ["O", 0.8112, 0.541, 0.4911], ["Nb", 0.5622, 0.4213, 0.2884], ["O", 0.2391, 0.5864, 0.8761], ["O", 0.8995, 0.6677, 0.7033], ["N", 0.9806, 0.6271, 0.9519], ["O", 0.495, 0.9116, 0.6627], ["O", 0.9086, 0.7664, 0.4966], ["Sn", 0.797, 0.8305, 0.2318], ["Nb", 0.7297, 0.1739, 0.586], ["O", 0.0807, 0.6066, 0.452], ["O", 0.7453, 0.6821, 0.3088], ["Nb", 0.744, 0.1248, 0.8604], ["Nb", 0.5979, 0.1838, 0.1299], ["O", 0.9539, 0.8224, 0.2781], ["Nb", 0.9393, 0.4885, 0.918], ["Sn", 0.2452, 0.5643, 0.4173], ["N", 0.3687, 0.4416, 0.5715], ["Nb", 0.8087, 0.5687, 0.1866], ["O", 0.1857, 0.7915, 0.0442], ["O", 0.4092, 0.4224, 0.267], ["Nb", 0.4978, 0.9114, 0.2068], ["O", 0.7117, 0.1895, 0.9977], ["N", 0.6069, 0.3807, 0.438], ["N", 0.8079, 0.4827, 0.0457], ["N", 0.6137, 0.5591, 0.1758], ["N", 0.2501, 0.4025, 0.1207], ["Nb", 0.2398, 0.3073, 0.5239], ["Nb", 0.7815, 0.4002, 0.4378], ["O", 0.7393, 0.2273, 0.7478], ["O", 0.9482, 0.3666, 0.4222], ["Nb", 0.7973, 0.662, 0.6088], ["O", 0.6444, 0.384, 0.8881], ["Nb", 0.2079, 0.4448, 0.743], ["Nb", 0.8566, 0.9055, 0.5649], ["O", 0.1251, 0.9809, 0.2003], ["Nb", 0.6975, 0.42, 0.7355], ["Nb", 0.9519, 0.9067, 0.8475], ["Nb", 0.8022, 0.1036, 0.3162], ["O", 0.6607, 0.0554, 0.3782], ["O", 0.1879, 0.299, 0.6752], ["N", 0.8438, 0.9887, 0.1979], ["O", 0.7428, 0.1993, 0.2245], ["Nb", 0.3559, 0.2834, 0.18], ["O", 0.358, 0.8975, 0.1417], ["N", 0.2341, 0.2053, 0.2406], ["Sn", 0.216, 0.0528, 0.331], ["N", 0.277, 0.3184, 0.0313], ["N", 0.5824, 0.1822, 0.5589], ["O", 0.7391, 0.024, 0.6464], ["O", 0.7628, 0.3518, 0.599], ["Nb", 0.0582, 0.2846, 0.3487], ["O", 0.762, 0.4462, 0.2875], ["O", 0.1885, 0.39, 0.4006], ["O", 0.6252, 0.8408, 0.2796], ["O", 0.836, 0.4596, 0.8048], ["O", 0.6101, 0.7964, 0.834], ["O", 0.0835, 0.8205, 0.8247], ["O", 0.3025, 0.6168, 0.09], ["O", 0.5853, 0.0304, 0.1466], ["O", 0.4662, 0.4795, 0.0015], ["O", 0.3148, 0.4032, 0.8375], ["O", 0.786, 0.7208, 0.1014], ["O", 0.5843, 0.8259, 0.0647], ["O", 0.1749, 0.7381, 0.2772]]}, "run_times": ["r²SCAN and HSE06 on the channel's crystal in our DFT code (8 atoms): 8 s on 16 vCPUs (Intel Xeon).", "melt, quench and vibrations of the glass with PET-MAD, 6 runs (102 atoms): 1,849 to 1,999 s each on 4 vCPUs (AMD EPYC).", "r²SCAN relaxation of the glass in our DFT code, 6 runs (102 atoms): 326 to 977 s each on 16 vCPUs (Intel Xeon).", "levels of the glass in our DFT code, once with HSE06 and twice with dielectric-dependent PBE0, 6 runs (102 atoms): 432 to 887 s each on 16 vCPUs (Intel Xeon).", "melt and quench of the insulator on the channel with PET-MAD, 10 runs (274 atoms): 1,316 to 1,963 s each on 16 vCPUs (AMD EPYC).", "r²SCAN relaxation of the stack in our DFT code, 10 runs (370 atoms): 217 to 728 s each on 16 vCPUs (Intel Xeon)."]}